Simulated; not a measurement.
{"material": "Tl(0001) on Sn-ended Zr₂SnC(0001) (211 MAX structure)", "family": "metal films on conducting carbides and nitrides", "design": {"metal": "Tl(0001)", "substrate": "Zr2SnC(0001):Sn"}, "interface": "Tl(0001) on Sn-ended Zr₂SnC(0001) (211 MAX structure)", "metal_structure": "hcp", "model": "A clean film on a clean face, at 0 K. It is strained to a common cell with at least six of its atoms to a layer, and never to a smaller one or a multiple of that, even where the two lattices match, so it usually meets the face at many different sites. The work of adhesion is the work to part them, or twice the metal's surface energy if that is less. The contact angle follows from it by the Young–Dupré equation.", "method": "r²SCAN+rVV10 with PAW at 450 eV, in the DFT code. The learned potential PET-MAD searched for the face's reconstruction and the film's placing, and DFT relaxed the lowest that it found, with the ceramic's lower half held and the film's outer layers rigid. There is no dipole correction. Each material's crystal and surface energy, and an insulator's band edges, were calculated once beforehand, and aren't among this design's timed runs.", "check_against_measurements": {"summary": "The work of adhesion was compared with published wetting, mostly read at second hand (Samsonov 1980, Xiao 1996, Nicholas 1998, Frage 2002, and others). Nearly all is of liquid drops, whose works were divided by 0.78, the median ratio of the liquids' measured tensions to the calculated surface energies. Only six pairs on these crystals were scored, too few for a verdict. Changes between Ag, Cu, Co and Ni on TiN were 0.89 J/m² off, against 1.68 for predicting none. The one change of substrate was 2.7 J/m² off, against a single doubtful angle for Co on ZrN, so the least change is supported only for a change of metal. On TiN and TiC, Ag, Cu, Co and Sn came out 0.5 to 1.2 J/m² too high. Pairs that reacted in the laboratory or were disputed were left out, though some are allowed here, such as Co on TiC. The angle was not scored, and the height is unchecked. Those six are all on the rock salt structure. Two that were found later, Cu on Mo₂C and Ag on Ti₂SnC, were missed by 0.1 and 0.2 J/m². The second was calculated to wet fully, so its value is just twice silver's surface energy. The other structures are unchecked, as are films of Sb, Bi and compounds.", "properties": {"work of adhesion": {"bar": "missed, with an error in a change of 1.30 J/m² where at most 0.45 was allowed, on 4 independent changes where 8 were needed", "least_change_taken_as_resolved": "1.5 J/m²"}}}, "known_limit": "The work to part is the strained film's, while the metal's surface energy is the unstrained one. The contact angle, the cap on the work of adhesion and any interface energy therefore mix the two, and may be biased where the strain changes the film's area by over 5%, as it does in this cell. The size of that bias wasn't calculated.", "warnings": ["This face's ending names its highest atoms, or an ionic crystal's highest cation, which needn't make up its whole outer plane."], "work_of_adhesion_J_per_m2": 0.94, "work_to_part_J_per_m2": 1.39, "work_to_part_before_sides_relax_J_per_m2": 1.47, "work_to_part_by_PET_MAD_J_per_m2": 1.03, "given_back_as_sides_relax_J_per_m2": {"film": 0.05, "ceramic": 0.02}, "contact_angle_degrees": 0, "metal_surface_energy_J_per_m2": 0.47, "ceramic_surface_energy_mean_of_both_faces_J_per_m2": 2.14, "first_layer_above_highest_ceramic_atom_angstrom": 2.91, "first_layer_to_nearest_ceramic_atom": {"Tl–Sn": {"least_angstrom": 3.11, "mean_angstrom": 3.18, "film_atoms": 7, "film_atoms_near_the_least": 7, "near_means_within_angstrom": 0.35}, "Tl–Zr": {"least_angstrom": 5.23, "mean_angstrom": 5.55, "film_atoms": 7, "film_atoms_near_the_least": 4, "near_means_within_angstrom": 0.35}, "Tl–C": {"least_angstrom": 6.54, "mean_angstrom": 6.75, "film_atoms": 7, "film_atoms_near_the_least": 5, "near_means_within_angstrom": 0.35}}, "in_the_top_angstrom_of_a_cell_of_the_bare_face": "1 Sn", "area_angstrom2": 68.7, "film_principal_strains": [-0.0354, -0.0354], "angle_as_laid_between_film_shortest_in_plane_bond_and_face_shortest_repeat_degrees": 21.8, "k_mesh": [3, 3, 1], "crystals": ["Zr₂SnC is indexed in P63/mmc, with a = 3.366 Å, c = 14.620 Å, as DFT relaxed it. It started from the Materials Project's entry mp-4613, which PET-MAD relaxed first."], "structure_relaxed_by_PET_MAD": {"cell_angstrom": [[-1.683, 8.744, 0.0], [-8.414, 2.915, 0.0], [0.0, 0.0, 34.966]], "elements": ["Sn", "Sn", "Sn", "Sn", "Sn", "Sn", "Sn", "Zr", "Zr", "Zr", "Zr", "Zr", "Zr", "Zr", "C", "C", "C", "C", "C", "C", "C", "Zr", "Zr", "Zr", "Zr", "Zr", "Zr", "Zr", "Sn", "Sn", "Sn", "Sn", "Sn", "Sn", "Sn", "Zr", "Zr", "Zr", "Zr", "Zr", "Zr", "Zr", "C", "C", "C", "C", "C", "C", "C", "Zr", "Zr", "Zr", "Zr", "Zr", "Zr", "Zr", "Tl", "Tl", "Tl", "Tl", "Tl", "Tl", "Tl", "Tl", "Tl", "Tl", "Tl", "Tl", "Tl", "Tl", "Tl", "Tl", "Tl", "Tl", "Tl", "Tl", "Tl", "Tl", "Tl", "Tl", "Tl", "Tl", "Tl", "Tl"], "positions_angstrom": [[-3.354, 3.877, 17.773], [-8.442, 6.808, 17.786], [-1.684, 0.972, 17.804], [-6.756, 3.874, 17.783], [-1.666, 6.801, 17.778], [-6.749, 9.737, 17.775], [-5.073, 6.812, 17.816], [-1.688, 4.858, 15.314], [-6.738, 7.775, 15.32], [-8.422, 4.857, 15.317], [-5.058, 4.857, 15.322], [-8.42, 10.686, 15.312], [-3.373, 1.942, 15.316], [-3.37, 7.769, 15.322], [-8.419, 8.743, 14.071], [-5.054, 8.742, 14.075], [-6.738, 5.829, 14.076], [-3.374, 5.829, 14.075], [-5.054, 2.916, 14.073], [-1.69, 2.914, 14.072], [-1.692, 8.742, 14.073], [-3.373, 3.888, 12.823], [-8.42, 6.802, 12.822], [-1.69, 0.972, 12.823], [-6.739, 3.889, 12.823], [-1.69, 6.802, 12.821], [-6.736, 9.717, 12.821], [-5.055, 6.802, 12.824], [-1.683, 4.858, 10.399], [-6.731, 7.772, 10.399], [-8.414, 4.858, 10.399], [-5.048, 4.858, 10.399], [-8.414, 10.687, 10.399], [-3.366, 1.943, 10.399], [-3.366, 7.772, 10.399], [-3.367, 3.89, 7.977], [-8.415, 6.805, 7.977], [-1.684, 0.976, 7.977], [-6.732, 3.89, 7.977], [-1.684, 6.805, 7.977], [-6.732, 9.72, 7.977], [-5.05, 6.805, 7.977], [-8.415, 8.748, 6.723], [-5.05, 8.748, 6.723], [-6.732, 5.834, 6.723], [-3.367, 5.834, 6.723], [-5.05, 2.919, 6.723], [-1.684, 2.919, 6.723], [-0.002, 0.004, 6.723], [-1.684, 4.862, 5.5], [-6.733, 7.777, 5.5], [-8.415, 4.862, 5.5], [-5.05, 4.862, 5.5], [-8.415, 10.691, 5.5], [-3.367, 1.947, 5.5], [-3.367, 7.777, 5.5], [-8.902, 15.683, 20.677], [-6.715, 10.214, 20.824], [-6.228, 13.587, 20.56], [-4.06, 8.178, 20.625], [-12.009, 14.427, 20.548], [-9.849, 9.069, 20.8], [-9.305, 12.355, 20.77], [-10.1, 14.169, 23.77], [-7.928, 8.746, 23.818], [-7.452, 12.084, 23.807], [-6.965, 15.409, 23.833], [-4.795, 9.993, 23.768], [-12.748, 16.235, 23.775], [-10.572, 10.825, 23.83], [-8.876, 15.66, 26.708], [-6.713, 10.247, 26.708], [-6.232, 13.578, 26.708], [-4.068, 8.165, 26.708], [-12.001, 14.411, 26.708], [-9.838, 8.998, 26.708], [-9.357, 12.329, 26.708], [-10.078, 14.133, 29.466], [-7.915, 8.72, 29.466], [-7.434, 12.051, 29.466], [-6.953, 15.382, 29.466], [-4.789, 9.97, 29.466], [-12.722, 16.215, 29.466], [-10.559, 10.802, 29.466]]}, "structure_relaxed_by_DFT": {"cell_angstrom": [[-1.683, 8.744, 0.0], [-8.414, 2.915, 0.0], [0.0, 0.0, 34.966]], "elements": ["Sn", "Sn", "Sn", "Sn", "Sn", "Sn", "Sn", "Zr", "Zr", "Zr", "Zr", "Zr", "Zr", "Zr", "C", "C", "C", "C", "C", "C", "C", "Zr", "Zr", "Zr", "Zr", "Zr", "Zr", "Zr", "Sn", "Sn", "Sn", "Sn", "Sn", "Sn", "Sn", "Zr", "Zr", "Zr", "Zr", "Zr", "Zr", "Zr", "C", "C", "C", "C", "C", "C", "C", "Zr", "Zr", "Zr", "Zr", "Zr", "Zr", "Zr", "Tl", "Tl", "Tl", "Tl", "Tl", "Tl", "Tl", "Tl", "Tl", "Tl", "Tl", "Tl", "Tl", "Tl", "Tl", "Tl", "Tl", "Tl", "Tl", "Tl", "Tl", "Tl", "Tl", "Tl", "Tl", "Tl", "Tl", "Tl"], "positions_angstrom": [[-3.335, 3.855, 17.774], [-8.431, 6.806, 17.796], [-1.664, 0.978, 17.801], [-6.729, 3.875, 17.794], [-1.666, 6.8, 17.801], [-6.732, 9.716, 17.797], [-5.056, 6.811, 17.796], [-1.68, 4.858, 15.308], [-6.729, 7.775, 15.313], [-8.409, 4.857, 15.31], [-5.047, 4.856, 15.314], [-8.41, 10.684, 15.306], [-3.365, 1.936, 15.306], [-3.358, 7.768, 15.314], [-8.41, 8.742, 14.064], [-5.045, 8.74, 14.066], [-6.728, 5.828, 14.068], [-3.363, 5.828, 14.067], [-5.046, 2.914, 14.065], [-1.68, 2.913, 14.065], [-1.681, 8.742, 14.066], [-3.363, 3.885, 12.806], [-8.411, 6.798, 12.806], [-1.68, 0.969, 12.806], [-6.728, 3.885, 12.806], [-1.681, 6.799, 12.805], [-6.728, 9.713, 12.804], [-5.046, 6.798, 12.81], [-1.683, 4.858, 10.399], [-6.731, 7.772, 10.399], [-8.414, 4.858, 10.399], [-5.048, 4.858, 10.399], [-8.414, 10.687, 10.399], [-3.366, 1.943, 10.399], [-3.366, 7.772, 10.399], [-3.367, 3.89, 7.977], [-8.415, 6.805, 7.977], [-1.684, 0.976, 7.977], [-6.732, 3.89, 7.977], [-1.684, 6.805, 7.977], [-6.732, 9.72, 7.977], [-5.05, 6.805, 7.977], [-8.415, 8.748, 6.723], [-5.05, 8.748, 6.723], [-6.732, 5.834, 6.723], [-3.367, 5.834, 6.723], [-5.05, 2.919, 6.723], [-1.684, 2.919, 6.723], [-0.002, 0.004, 6.723], [-1.684, 4.862, 5.5], [-6.733, 7.777, 5.5], [-8.415, 4.862, 5.5], [-5.05, 4.862, 5.5], [-8.415, 10.691, 5.5], [-3.367, 1.947, 5.5], [-3.367, 7.777, 5.5], [-8.938, 15.694, 20.72], [-6.736, 10.243, 20.862], [-6.241, 13.618, 20.526], [-4.099, 8.25, 20.606], [-12.007, 14.479, 20.596], [-9.874, 9.117, 20.857], [-9.317, 12.346, 20.788], [-10.089, 14.159, 23.595], [-7.899, 8.728, 23.698], [-7.452, 12.091, 23.689], [-6.942, 15.386, 23.66], [-4.784, 9.977, 23.636], [-12.744, 16.211, 23.648], [-10.58, 10.796, 23.696], [-8.881, 15.661, 26.416], [-6.718, 10.248, 26.416], [-6.237, 13.579, 26.416], [-4.073, 8.166, 26.416], [-12.006, 14.412, 26.416], [-9.843, 8.999, 26.416], [-9.362, 12.33, 26.416], [-10.083, 14.134, 29.175], [-7.92, 8.721, 29.175], [-7.439, 12.052, 29.175], [-6.958, 15.383, 29.175], [-4.794, 9.971, 29.175], [-12.728, 16.216, 29.175], [-10.564, 10.803, 29.175]]}, "work_of_adhesion_is_capped": "The calculated work to part is larger than the metal's own work of cohesion, so the work of adhesion is the latter. The work to part is the interface's, and a margin of under about 0.1 J/m² doesn't settle which would break first.", "run_times": ["search of a film's placings with PET-MAD (84 atoms): 27 s on 16 vCPUs (Intel Xeon).", "r²SCAN+rVV10 relaxation of a slab, 5 runs (28 to 84 atoms): 36 to 150 s each on 16 vCPUs (AMD EPYC, Intel Xeon)."]}